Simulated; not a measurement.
{"material": "amorphous Si₉₅Al₅ oxynitride with 85% N", "family": "silicate glasses and oxynitrides", "design": {"base": "Si", "second": "Al", "second_percent": 5, "third": null, "third_percent": 0, "fourth": null, "fourth_percent": 0, "nitrogen": 85}, "nominal_atomic_percent": {"Al": 2.1, "N": 49.37, "O": 8.71, "Si": 39.82}, "method": "One cell of this glass, which learned potentials quenched from the melt and DFT then relaxed. One cell's values scatter about the glass's. Springs kept the hot anions from pairing. So fast a quench leaves more disorder than a real glass has, and the composition may really crystallise or unmix. VASP then calculated the cells in r²SCAN+rVV10 at one k-point, without spin. A cell counts as relaxed if no force is over 0.15 eV/Å. A learned potential proposes how the ions follow a strain or a field, and directions in which it slides are pinned. That can leave one cell's modulus a fifth too high. The moduli are Voigt's averages, an upper bound. Neighbours are counted within 1.32 times the cation's usual distance to its three nearest anions, and their means are over the cations. The mean bond length averages each kind of bond's median. The formation energy is from the elements' crystals and molecules, whose runs had their own cutoff and k-meshes, with no correction. The electrons' responses are plain r²SCAN's. The spectrum is of independent electrons on a finer mesh, with the empty bands raised by HSE06's shift. Tauc's line is fitted where α is 30,000 to 200,000 per cm, and no gap is given where it ends well below the cells' lowest transitions. The index is at 633 nm, from ε∞ in a finite field, with that spectrum's dispersion.", "check_against_measurements": {"summary": "Against measurements on dense films and bulk glasses of oxides and oxynitrides, this method's mean error, and its root-mean-square error in a change, were: density 1% low and 5% (45 cases); Young's modulus 18% low and 21% (29 cases); index 1% high and 3% (34 cases); dielectric constant κ 3% low and 37% (76 cases); Tauc gap 13% low and 23% (31 cases, and 1 with no value). Over amorphous materials of all sorts, they were 1% high and 2% for 50 bond lengths, and 1% high and 13% for 53 coordination numbers. No formation energy or thermal conductivity was compared.", "properties": {"density": {"bar": "met", "least_change_taken_as_resolved": "12%"}, "Young's modulus": {"bar": "missed, with an error in a change of 21% (23% among films), against a bar of 11% and 64% for predicting no change", "least_change_taken_as_resolved": "26%"}, "refractive index": {"bar": "missed, with an error in a change of 4.1% among films, against a bar of 3.5% and 19% for predicting no change", "least_change_taken_as_resolved": "7%"}, "dielectric constant κ": {"bar": "missed, with an error in a change of 37% (45% among films), against a bar of 15% and 90% for predicting no change", "least_change_taken_as_resolved": "57%"}, "Tauc gap": {"bar": "missed, with an error in a change of 23%, against a bar of 9% and 39% for predicting no change", "least_change_taken_as_resolved": "26%"}, "mean bond length": {"bar": "missed, with an error in a change of 2.7% among films, against a bar of 2% and 22% for predicting no change", "least_change_taken_as_resolved": "4%"}, "mean coordination number": {"bar": "missed, with an error in a change of 13% (15% among films), against a bar of 10% and 69% for predicting no change", "least_change_taken_as_resolved": "17%"}}}, "atoms_in_the_cell": {"Al": 2, "N": 50, "O": 8, "Si": 40}, "density_g_per_cm3": 2.963, "youngs_modulus_gpa": 231.045, "mean_coordination": 4.024, "mean_bond_length_angstrom": 1.737, "formation_energy_ev_per_atom": -1.317, "static_dielectric_constant": 7.937, "refractive_index": 1.96, "tauc_gap_ev": 4.969, "bulk_modulus_gpa": 151.136, "shear_modulus_gpa": 92.773, "electronic_dielectric_constant": 3.744, "hse06_gap_between_levels_at_gamma_ev": 4.662, "failures": [], "structure_from_the_learned_potential": {"cubic_cell_side_angstrom": 10.422, "positions_angstrom": {"Al": [[2.991, 1.409, 2.248], [6.326, 5.517, 4.464]], "N": [[9.616, 5.051, 9.81], [2.045, 4.035, 9.297], [7.971, 5.924, 1.778], [4.253, 3.87, 0.52], [1.058, 2.966, 4.92], [3.463, 6.539, 4.507], [2.728, 4.819, 6.699], [2.76, 6.163, 0.697], [7.555, 5.223, 7.967], [6.931, 4.1, 0.025], [4.879, 1.167, 4.999], [8.611, 2.492, 9.181], [6.4, 3.215, 6.247], [3.689, 0.263, 1.05], [0.095, 4.357, 7.243], [3.196, 0.352, 9.0], [4.304, 8.048, 2.303], [0.207, 9.615, 2.23], [4.594, 2.284, 2.637], [0.864, 9.339, 7.943], [1.299, 7.903, 6.001], [0.77, 1.549, 2.441], [5.962, 10.365, 2.629], [7.931, 4.696, 4.376], [3.75, 2.338, 7.146], [8.904, 1.983, 5.512], [7.336, 10.013, 5.786], [0.327, 0.61, 9.975], [8.013, 7.379, 9.689], [1.144, 6.625, 8.799], [6.8, 8.127, 7.255], [5.57, 9.369, 0.025], [2.738, 0.075, 3.585], [9.317, 7.112, 3.454], [5.683, 6.672, 0.391], [4.937, 4.224, 8.457], [10.14, 4.242, 2.598], [5.824, 1.663, 9.905], [2.408, 3.651, 2.116], [8.112, 0.163, 8.616], [6.512, 7.351, 4.102], [7.557, 8.544, 1.605], [2.935, 10.256, 6.352], [7.156, 1.98, 3.884], [8.384, 0.775, 0.988], [0.474, 0.136, 5.141], [4.829, 8.936, 5.002], [5.227, 5.243, 2.483], [5.471, 5.732, 6.103], [0.08, 7.163, 0.909]], "O": [[1.481, 7.654, 3.26], [5.437, 0.09, 7.682], [9.383, 7.287, 7.343], [4.222, 3.863, 4.786], [1.003, 5.543, 4.828], [2.014, 8.734, 10.306], [0.251, 1.499, 7.401], [8.481, 10.17, 3.498]], "Si": [[6.677, 8.066, 0.142], [1.037, 0.112, 3.48], [1.764, 6.949, 4.68], [0.532, 7.66, 7.569], [3.852, 0.657, 7.492], [6.129, 4.637, 7.248], [1.383, 9.607, 6.313], [9.072, 5.276, 3.195], [5.661, 1.391, 3.478], [0.095, 7.914, 2.456], [1.644, 10.012, 9.34], [6.473, 5.32, 1.109], [3.289, 3.823, 8.0], [4.59, 0.363, 10.036], [4.793, 9.569, 1.639], [7.913, 6.972, 7.987], [0.899, 3.234, 3.085], [5.461, 3.385, 9.881], [7.588, 10.179, 2.127], [4.285, 6.616, 1.362], [8.257, 4.171, 9.258], [0.595, 4.946, 8.697], [7.548, 1.282, 9.891], [2.646, 4.403, 0.443], [9.109, 6.427, 0.278], [1.147, 4.381, 5.981], [4.8, 2.635, 5.802], [4.62, 7.686, 3.925], [0.129, 1.746, 5.756], [6.43, 8.539, 5.561], [8.033, 0.718, 4.729], [10.18, 0.575, 1.206], [7.773, 7.424, 2.826], [4.197, 3.797, 2.265], [3.915, 5.31, 5.6], [9.663, 1.188, 8.645], [7.687, 3.132, 5.046], [3.78, 10.313, 4.903], [1.539, 7.19, 10.375], [7.005, 9.925, 7.49]]}}, "structure_relaxed_by_dft": {"cubic_cell_side_angstrom": 10.398, "positions_angstrom": {"Al": [[2.961, 1.386, 2.245], [6.284, 5.485, 4.418]], "N": [[9.598, 5.033, 9.795], [2.041, 4.017, 9.278], [7.962, 5.909, 1.774], [4.256, 3.868, 0.525], [1.067, 2.962, 4.903], [3.446, 6.517, 4.484], [2.715, 4.819, 6.688], [2.76, 6.156, 0.68], [7.545, 5.205, 7.948], [6.926, 4.086, 0.026], [4.863, 1.159, 4.989], [8.598, 2.484, 9.148], [6.382, 3.214, 6.228], [3.68, 0.273, 1.035], [0.088, 4.34, 7.226], [3.176, 0.361, 8.977], [4.289, 8.033, 2.294], [0.195, 9.602, 2.22], [4.555, 2.267, 2.643], [0.85, 9.315, 7.93], [1.294, 7.881, 5.986], [0.804, 1.548, 2.436], [5.947, 10.338, 2.618], [7.906, 4.687, 4.361], [3.731, 2.337, 7.128], [8.887, 1.981, 5.495], [7.313, 9.981, 5.774], [0.324, 0.617, 9.953], [8.002, 7.355, 9.669], [1.146, 6.608, 8.78], [6.789, 8.097, 7.245], [5.554, 9.344, 0.016], [2.738, 0.044, 3.576], [9.304, 7.096, 3.452], [5.677, 6.649, 0.394], [4.924, 4.228, 8.434], [10.103, 4.213, 2.573], [5.81, 1.665, 9.875], [2.401, 3.693, 2.118], [8.088, 0.164, 8.592], [6.497, 7.339, 4.084], [7.545, 8.527, 1.597], [2.919, 10.227, 6.341], [7.138, 1.973, 3.869], [8.365, 0.784, 0.993], [0.465, 0.134, 5.126], [4.813, 8.9, 5.005], [5.23, 5.224, 2.498], [5.46, 5.734, 6.08], [0.088, 7.145, 0.914]], "O": [[1.486, 7.655, 3.25], [5.415, 0.083, 7.674], [9.363, 7.252, 7.315], [4.211, 3.856, 4.781], [0.984, 5.529, 4.808], [2.011, 8.727, 10.286], [0.266, 1.489, 7.385], [8.459, 10.129, 3.5]], "Si": [[6.667, 8.044, 0.141], [1.038, 0.097, 3.474], [1.756, 6.933, 4.663], [0.531, 7.636, 7.552], [3.834, 0.658, 7.474], [6.116, 4.639, 7.224], [1.368, 9.585, 6.302], [9.054, 5.261, 3.189], [5.642, 1.383, 3.466], [0.094, 7.905, 2.451], [1.634, 10.002, 9.322], [6.467, 5.299, 1.111], [3.278, 3.817, 7.979], [4.581, 0.362, 9.998], [4.774, 9.551, 1.631], [7.897, 6.946, 7.974], [0.907, 3.242, 3.083], [5.455, 3.383, 9.85], [7.572, 10.157, 2.122], [4.275, 6.604, 1.356], [8.249, 4.154, 9.232], [0.591, 4.93, 8.682], [7.528, 1.287, 9.874], [2.646, 4.401, 0.443], [9.095, 6.411, 0.282], [1.143, 4.373, 5.966], [4.788, 2.624, 5.79], [4.605, 7.668, 3.912], [0.134, 1.745, 5.743], [6.413, 8.502, 5.552], [8.015, 0.712, 4.723], [10.161, 0.587, 1.206], [7.761, 7.415, 2.82], [4.182, 3.781, 2.266], [3.901, 5.307, 5.593], [9.64, 1.174, 8.619], [7.67, 3.126, 5.031], [3.771, 10.276, 4.9], [1.539, 7.184, 10.35], [6.982, 9.894, 7.477]]}}, "run_times": ["melt and quench on the learned potential PET-MAD-S 1.6 (with VASP's single points, to correct its pressure), 6 runs (98 to 100 atoms): 6,793 to 10,502 s each on 4 vCPUs (AMD EPYC).", "r²SCAN+rVV10 relaxation in VASP, 6 runs (98 to 100 atoms): 164 to 418 s each on 16 vCPUs (AMD EPYC, Intel Xeon).", "r²SCAN response to a field in VASP, 4 runs (98 to 100 atoms): 452 to 946 s each on 16 vCPUs (AMD EPYC, Intel Xeon).", "r²SCAN+rVV10 force constants in VASP, 4 runs (98 to 100 atoms): 332 to 549 s each on 16 vCPUs (AMD EPYC, Intel Xeon).", "r²SCAN+rVV10 elastic constants in VASP, 6 runs (98 to 100 atoms): 464 to 794 s each on 16 vCPUs (AMD EPYC, Intel Xeon).", "HSE06 levels in VASP, 4 runs (98 to 100 atoms): 92 to 122 s each on 16 vCPUs (AMD EPYC, Intel Xeon).", "r²SCAN optical spectrum in VASP, 4 runs (98 to 100 atoms): 408 to 471 s each on 16 vCPUs (AMD EPYC)."]}